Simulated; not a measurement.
{"formula": "SbI3", "space_group": "R-3", "property": "point defect", "of": {"defect": "Sb vacancy"}, "method": {"name": "HSE06 supercell at one k-point, with the atoms held where r²SCAN+rVV10 left them after a search in PBEsol, and corrected for its size", "program": "VASP 6.6.1, with our DFT code for the band gap and the permittivities, and pydefect 0.10.1 for the correction", "known_error": "This sort of defect wasn't checked systematically, but donors' levels deeper than 0.1 eV were 0.3 eV from measured ones on average, and anion vacancies' 0.5 eV; it binds localised holes less deeply than our study in r²SCAN, by up to 2 eV in the widest gaps."}, "notes": ["Charges from +3 to −3 were calculated, in a supercell of 48 atoms whose images lie 13.3 Å apart. There, at one mean-value k-point, away from Γ, VASP relaxed 42 defect structures with PBEsol, and then, with r²SCAN+rVV10, the best at each charge that the defect held. A relaxation stops, often at its first step in the second functional, once it is predicted to gain under 4 meV more in the first or 8 meV in the second, and that gain is counted. One that runs out of steps may have up to 50 meV left. The size correction (after Kumagai and Oba) uses a static permittivity of 7 to 22 by axis.", "At a charge of −1 or above, the vacancy's holes can bond the anions around it in many ways. So further starting structures brought those anions together, or moved one towards the empty site. The most promising new structures, if any, were also relaxed in r²SCAN+rVV10, and count where it finds them clearly lower. A still lower one isn't ruled out.", "The remaining notes are on the crystal's structure and ground state.", "The gap of a halide in r²SCAN+rVV10 is typically 25 to 35% too narrow, by our tests.", "With spin–orbit coupling a gap in r²SCAN+rVV10 is usually too narrow, so it needn't be nearer the real one than the gap without."], "caution": "Some of these results are doubtful; see the notes after them.", "values": {"host_band_gap_eV": 2.61, "stable_charges": null, "transition_levels": [{"charges": "+1/-1", "above_valence_band_eV": null, "below_conduction_band_eV": null}, {"charges": "-1/-3", "above_valence_band_eV": null, "below_conduction_band_eV": null}]}, "structure": {"cell": {"a": 7.424, "c": 20.703}, "sites": [["Sb", "6c", 0, 0, 0.1683], ["I", "18f", 0.0058, 0.3366, 0.919]], "relaxed_in": "r²SCAN+rVV10", "starting_structure": "a measured one from the Crystallography Open Database"}, "ground_state": {"method": "r²SCAN+rVV10", "program": "our DFT code", "energy_above_hull_meV_per_atom": 0, "magnetic_order": "none"}, "notes_on_the_results": {"notes": ["VASP then ran HSE06 on six of the defect's structures and on the perfect cell, with the atoms held. Those are the states that were stable in r²SCAN or might become so, and the hybrid hasn't tested any other charge. The valence-band top is the perfect cell's highest level, moved by r²SCAN's step from its k-point to the true top, and the gap of 2.6 eV is HSE06's by our DFT code. These values leave out spin–orbit coupling, which narrows the ground state's gap by 0.41 eV.", "As the Fermi level rises through the gap, the defect's charge seems to go from +1 to −1, then −3. (+1/−1) isn't settled, and came out 0.54 eV above the valence-band top and 2.07 eV below the conduction-band bottom. It takes more than one electron at once, but there the charge 0 lies 0.09 eV higher, so near that a negative U isn't shown. (−1/−3) isn't settled: at a charge of −2, the study in r²SCAN, with self-interaction taken out, traps its hole, and the hybrid binds it less than that study does, and by under 0.6 eV if at all, on a structure from that study. Whatever that state's energy, the charges −1 and −3 cross 0.71 eV above the valence-band top and 1.90 eV below the conduction-band bottom. The charge of −1 may not be stable at all, since the state at a charge of −2 may lie lower.", "Counting from the valence-band top, the study from r²SCAN+rVV10's energies, in the same gap, has (+1/−2) at 0.52 eV; (−2/−3) at 0.82 eV. That study's energy at a charge of −2 isn't plain r²SCAN's, whose self-interaction tends to spread a carrier. The trapped hole's energy is taken from its orbital, as calculated in the same structure without that carrier.", "At a charge of −3, its 6 nearest I (at first 3.00 to 3.07 Å away) move about 0.05 Å inwards. At a charge of −1, one I atom nearby moves 2.0 Å towards the site, and then has 2 I at 2.92 to 2.97 Å and 1 Sb at 3.49 Å. At a charge of +1, one I atom nearby moves 2.7 Å, into the empty site, and then has 4 I at 2.93 to 3.00 Å.", "With self-interaction taken out, the study in r²SCAN traps a hole 0.82 eV from the valence-band top, at a charge of −2. Methods can differ by half an eV or more on such a carrier, even on one structure.", "These further numbers aren't settled. A state at a charge of −2 isn't counted, since a carrier is bound less than in r²SCAN with its self-interaction taken out. If it is counted, then by HSE06's own states, at +1, 0, −1, −2 and −3, the metastable (−2/−3) lies 0.45 eV above the valence-band top. At a charge of −2 another structure lies 0.05 eV lower, but there a carrier has a wide orbital, which in so small a cell gains too much by exchange with itself.", "At a charge of +1 it has in effect become I on Sb's site beside a vacancy of I. No barrier to that change was calculated, so a plain vacancy may persist, with other levels. Only the nearest neighbours are listed, so longer bonds may be left out.", "HSE06 often makes so wide a gap too narrow, by a few tenths of an eV or, in the widest, by over 2 eV, so levels may lie further from one edge or both than is given, and one just inside the true gap may be missed."]}, "run_times": {"this_property": ["Our DFT code, r²SCAN single point, 2 runs (8 atoms): 9 s (3×3×3 k-mesh) and 13 s (5×5×5 k-mesh) on 4 vCPUs (AMD EPYC).", "Our DFT code, r²SCAN single point with band energies, 3 runs (8 atoms, 3×3×3 k-mesh): from 11 s (bands at 15 k-points) to 17 s (bands at 51 k-points) on 4 vCPUs (AMD EPYC), summing to 43 s.", "Our DFT code, HSE06 single point with band energies (8 atoms, 3×3×3 k-mesh, bands at 6 k-points): 50 s on 16 vCPUs (AMD EPYC).", "Our DFT code, r²SCAN single point with band energies (8 atoms, 4×4×4 k-mesh, bands at 4 k-points): 12 s on 4 vCPUs (AMD EPYC).", "Our DFT code, r²SCAN DFPT Γ-point phonons, permittivity and Born charges with their ground state (8 atoms, 4×4×4 k-mesh, further k-points of its own for the field's response): 23 s on 16 vCPUs (AMD EPYC).", "pydefect, finite-size charge corrections, 57 runs: 2 to 4 s each on 4 vCPUs, summing to 2.1 min.", "Its runs, timed or not, include those on the perfect crystal, and the semilocal search for the defect's structures."]}}